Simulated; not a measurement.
{"formula": "C15H18INO", "space_group": "P-1", "property": "orbital make-up of the electronic states", "method": {"name": "r²SCAN+rVV10, with Löwdin's projections of the states", "program": "our DFT code", "known_error": "In our tests on 61 crystals, our DFT code and VASP agreed within 0.05 eV on a centre and 1 point on a share nine times in ten, but another choice of orbitals often changes a share by 10 to 60% of itself, and typically moves a centre by 0.1 eV, or by 0.3 for an early metal's d and 0.7 for a metal's p."}, "notes": ["Our DFT code projects the states on free atoms' orbitals, made orthogonal by Löwdin's method, and our own script averages over energy, so counts and shares are approximate.", "A shell's centre is the mean energy of the middle 80% of its filled states, over all its element's atoms, and its marks are the means around their 10% and 90% points. Its count includes its share of the bonds, so a formally empty shell has one too.", "Energies are from the valence-band top, and states are counted down to −12 eV. A shell may have gaps between its marks, so its centre is a mean and needn't be a level. Weight in a distant band can pull a mark far out, and the centre too.", "The shares of the highest filled and the lowest empty state are means over any states that are degenerate with them. Those within 0.3 eV can differ, since a flatter band nearby can outweigh that state.", "The rest of the states lies in shells that aren't named, such as most elements' outer s, or in no orbital, as between the atoms.", "These states are calculated without spin–orbit coupling, which would split I 5p.", "The remaining notes are on the crystal's structure and ground state.", "In a crystal of molecules, the gap in r²SCAN+rVV10 was typically 35 to 45% narrower than by G₀W₀ in our tests."], "caution": "Some of these results are doubtful; see the notes after them.", "structure": {"cell": {"a": 8.474, "b": 8.888, "c": 9.785, "alpha": 114.07, "beta": 93.49, "gamma": 98.1}, "sites": [["C", "2i", 0.0367, 0.1484, 0.2837], ["C", "2i", 0.0447, 0.783, 0.3354], ["C", "2i", 0.0994, 0.7923, 0.7743], ["C", "2i", 0.1267, 0.6904, 0.3891], ["C", "2i", 0.1276, 0.9018, 0.2929], ["C", "2i", 0.1333, 0.2187, 0.689], ["C", "2i", 0.1412, 0.1357, 0.8006], ["C", "2i", 0.1568, 0.2596, 0.9661], ["C", "2i", 0.2436, 0.3887, 0.7411], ["C", "2i", 0.2429, 0.5029, 0.9068], ["C", "2i", 0.2929, 0.9183, 0.2947], ["C", "2i", 0.2952, 0.7149, 0.4019], ["C", "2i", 0.2853, 0.4139, 1.0045], ["C", "2i", 0.3759, 0.8288, 0.354], ["C", "2i", 0.386, 0.6098, 0.4526], ["H", "2i", 0.0408, 0.2996, 0.9878], ["H", "2i", 0.062, 0.5982, 0.4215], ["H", "2i", 0.054, 0.6676, 0.7655], ["H", "2i", 0.1485, 0.8753, 0.8911], ["H", "2i", 0.1236, 0.5354, 0.9262], ["H", "2i", 0.1665, 0.1335, 0.5813], ["H", "2i", 0.18, 0.1954, 0.0377], ["H", "2i", 0.1973, 0.7848, 0.7054], ["H", "2i", 0.2112, 0.4465, 0.6664], ["H", "2i", 0.2378, 0.0633, 0.782], ["H", "2i", 0.2944, 0.4972, 0.1242], ["H", "2i", 0.3268, 0.6208, 0.9384], ["H", "2i", 0.336, 0.5905, 0.5456], ["H", "2i", 0.3762, 0.4844, 0.3614], ["H", "2i", 0.3668, 0.3685, 0.7251], ["H", "2i", 0.403, 0.377, 0.9841], ["H", "2i", 0.5056, 0.8444, 0.3584], ["H", "2i", 0.5127, 0.666, 0.4887], ["O", "2i", 0.1583, 0.245, 0.3615], ["N", "2i", 0.0173, 0.9786, 0.2418], ["I", "2i", 0.4195, 0.0409, 0.1802]], "relaxed_in": "r²SCAN+rVV10", "starting_structure": "a measured one from the Crystallography Open Database"}, "values": {"filled_shells": {"C 2p": {"electrons_per_atom": 2.8, "centre_eV": -4.95, "lower_mark_eV": -8.9, "upper_mark_eV": -1.9}, "H 1s": {"electrons_per_atom": 0.7, "centre_eV": -5.19, "lower_mark_eV": -9.6, "upper_mark_eV": -2.5}, "O 2p": {"electrons_per_atom": 4.6, "centre_eV": -3.22, "lower_mark_eV": -6.8, "upper_mark_eV": -0.8}, "N 2p": {"electrons_per_atom": 3.3, "centre_eV": -5.4, "lower_mark_eV": -10.6, "upper_mark_eV": -0.5}, "I 5p": {"electrons_per_atom": 4.9, "centre_eV": -1.99, "lower_mark_eV": -5.0, "upper_mark_eV": -0.7}}, "shares_within_0.3_eV_of_the_valence_band_top_percent": {"C 2p": 58, "N 2p": 21, "O 2p": 10, "H 1s": 5, "I 5p": 4, "the rest": 2}, "shares_within_0.3_eV_of_the_conduction_band_bottom_percent": {"C 2p": 48, "I 5p": 26, "H 1s": 3, "O 2p": 1, "the rest": 23}, "shares_of_the_highest_filled_state_percent": {"C 2p": 62, "N 2p": 20, "O 2p": 10, "H 1s": 5, "I 5p": 1, "the rest": 2}, "shares_of_the_lowest_empty_state_percent": {"C 2p": 49, "I 5p": 25, "H 1s": 3, "O 2p": 1, "the rest": 22}}, "ground_state": {"method": "r²SCAN+rVV10", "program": "our DFT code", "energy_above_hull_meV_per_atom": 158, "magnetic_order": "none"}, "notes_on_the_results": {"notes": ["What a shell has below the lowest energy that is counted, as in the 2s bands of N, O and F, is left out, so its count can be short. That limit may run through a band here, so the marks and centres of N 2p may depend on it.", "The remaining notes are on the crystal's structure and ground state.", "Its volume ends 6% smaller than in the measured structure from which it began. The calculation leaves out thermal and zero-point expansion."]}, "run_times": {"this_property": ["Our DFT code, r²SCAN+rVV10 single point with density of states (72 atoms, 36 k-points, 7×7×7 k-mesh for the density of states): 2.3 min on 16 vCPUs (AMD EPYC)."]}}